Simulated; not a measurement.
{"formula": "CrP4", "space_group": "C2/c", "property": "band gap", "method": {"name": "HSE06, without phonons or spin–orbit coupling", "program": "dft", "known_error": "In our tests HSE06 closed several narrow gaps, of up to 0.3 eV, and an optical one of 0.75 eV. A zero can also be false where the real crystal has a lower symmetry."}, "notes": ["The run keeps the crystal's symmetry, so it could miss a gap that needs orbitals or charges to order.", "The remaining notes are on the crystal's structure and ground state.", "A crystal with this formula and space group has been made, but this one began from another, predicted structure, and needn't have the same arrangement of atoms.", "r²SCAN puts the magnetic metals Cr, Fe and Co too low in energy beside many of their compounds, so one that has been made can seem unstable, most of all where that element is among its competing phases.", "r²SCAN can give a metal moments that are too large, or that the real one lacks, and can choose the wrong order."], "caution": "The crystal's structure or ground state is in some doubt; see the notes after the results.", "values": {"band_gap_eV": 0.0}, "structure": {"cell": {"a": 10.831, "b": 5.166, "c": 22.537, "beta": 96.15}, "sites": [["Cr", "8f", 0.0682, 0.1137, 0.433], ["Cr", "8f", 0.1823, 0.321, 0.3155], ["P", "8f", 0.023, 0.0347, 0.3292], ["P", "8f", 0.0263, 0.3685, 0.8], ["P", "8f", 0.0834, 0.1799, 0.5383], ["P", "8f", 0.0871, 0.4215, 0.0747], ["P", "8f", 0.1596, 0.4831, 0.6692], ["P", "8f", 0.1704, 0.1385, 0.2135], ["P", "8f", 0.2206, 0.1956, 0.9505], ["P", "8f", 0.2257, 0.4065, 0.4186]], "relaxed_in": "r²SCAN", "starting_structure": "a guess, made by putting other elements into another crystal's structure, and relaxing or resizing it with learned potentials"}, "ground_state": {"method": "r²SCAN", "program": "dft", "energy_above_hull_meV_per_atom": 19, "band_gap_eV": 0.0, "magnetic_order": "antiferromagnetic"}, "notes_on_the_results": {"notes": ["The remaining notes are on the crystal's structure and ground state.", "The crystal lies 19 meV per atom above another structure of this formula, one built by analogy with a form of MnP₄, in space group C2/c too but with its atoms arranged differently."]}, "run_times": {"this_property": ["HSE06 single point with band energies (40 atoms, 15 k-points, bands at 11 k-points, spin-polarised): 2.4 min on 32 vCPUs (Intel Xeon).", "HSE06 single point (40 atoms, 15 k-points, spin-polarised): 59 s on 16 vCPUs (AMD EPYC).", "Together these used 91 vCPU-minutes."]}}